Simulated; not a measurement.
{"formula": "CaAu2Sb", "space_group": "Pmmm", "property": "electric field gradients and quadrupole couplings", "method": {"name": "r²SCAN", "program": "dft", "known_error": "These runs use's own PAW data, which differ from the ground state's."}, "notes": ["The gradients are for atoms at rest. Vzz is the tensor's principal value of largest size. A coupling is the size of eQVzz/h, for the isotope's tabulated quadrupole moment Q (Stone, IAEA, INDC(NDS)-0833, 2021).", "Spin–orbit coupling is left out, which can move the gradients at and beside Au and Sb. In our tests it moved some heavy elements' by next to nothing, and Bi's in Bi₂Se₃ by over half."], "caution": "Some of these results are doubtful; see the notes after them.", "values": {"sites": {"Ca": {"Vzz_1e21_V_per_m2": -1.03, "asymmetry": 0.06, "isotope": "43Ca", "quadrupole_coupling_size_MHz": 1.02, "highest_NQR_line_MHz": 0.219}, "Au": {"Vzz_1e21_V_per_m2": 35.9, "asymmetry": 0.37, "Vzz_axis": "along a", "isotope": "197Au", "quadrupole_coupling_size_MHz": 475, "highest_NQR_line_MHz": 243}, "Sb": {"Vzz_1e21_V_per_m2": -16.6, "asymmetry": 0.63, "isotope": "121Sb", "quadrupole_coupling_size_MHz": 218, "highest_NQR_line_MHz": 61.3}}}, "structure": {"cell": {"a": 3.467, "b": 4.711, "c": 5.707}, "sites": [["Ca", "1a", 0, 0, 0], ["Au", "2t", 0.5, 0.5, 0.2358], ["Sb", "1d", 0.5, 0, 0.5]], "relaxed_in": "r²SCAN", "starting_structure": "a calculated one from the Alexandria database"}, "ground_state": {"method": "r²SCAN", "program": "dft", "energy_above_hull_meV_per_atom": 95, "magnetic_order": "none"}, "notes_on_the_results": {"notes": ["By Löwdin's projections in the DFT code, Au's d orbitals hold 9.72 electrons, and dxy + dx²−y² − (dxz + dyz)/2 − dz² is −0.07, with z along the axis of Vzz. These counts move charge from anions to cations, so they compare only between sites with like neighbours, and to about 0.03 electron. A positive imbalance makes Vzz more positive, but uneven p orbitals, which aren't counted, often outweigh it.", "The gradient at Au is less sure than the known error says. Those of linear gold(I) were 11 to 38% too small, and those of square-planar gold(III) up to 1.9 mm/s off, most of all where the measured one is near zero.", "At Ca and Sb, a coarser mesh of k-points may change the gradient by up to a quarter, or by 0.04 × 10²¹ V/m² where it is small."]}, "run_times": {"this_property": ["r²SCAN single point with electric field gradients (4 atoms, 10,472 k-points): 1.9 min on 4 vCPUs (Intel Xeon).", "r²SCAN single point with electric field gradients on a coarser k-mesh as a check (4 atoms, 4,080 k-points): 92 s on 4 vCPUs (Intel Xeon).", "r²SCAN single point (4 atoms, 2,240 k-points): 39 s on 4 vCPUs (Intel Xeon).", "Together these used 17 vCPU-minutes."]}}